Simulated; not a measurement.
{"material": "amorphous SiO₂/largely crystalline HfO₂ with an oxide layer of 75% P and 25% Ga", "family": "dipole layers between amorphous silica and largely crystalline hafnia", "design": {"dopant": "P", "codopant": "Ga", "share": 25}, "added_cations_1e14_per_cm2": {"Ga": 1.81, "P": 5.44}, "method": "Learned potentials made this structure. NEP89 quenched the two films, and PET-MAD relaxed them, and then, with every mass set to 25 u, melted the middle of the stack at 5000 K, held it at 3200 K for 4.5 ps, cooled it to 1400 K in 9 ps and then to 100 K, and relaxed it. r²SCAN at 500 eV (PAW, Γ point, dipole correction) then relaxed it for up to 12 steps, towards 0.12 eV/Å. Atoms tagged 0 stayed where the potentials put them, and those tagged 2 moved as one body. The undoped stacks' and crystalline oxides' values were calculated beforehand in the DFT code, with the same PAW files. A threshold shift is the vacuum step of a blank, which is the same stack with a layer of HfO₂, less this stack's. In trials with P alone, no chain of bonds joined the silica to the hafnia in 3 of 16 cells. The shift of such a cell is that of two separate faces with the oxide between them, and not of a bonded gate stack.", "check_against_measurements": "This method missed its check: for six elements, differences between mean shifts were 0.32 V off, where 0.25 was allowed and predicting no change gives 0.44. That supports a large change's direction, and not its size. The other quantities are unchecked. No measured shift was compared for Ga. No measured shift was compared for P.", "limits": "There is no silicon channel, gate metal or fixed charge, and the layer was put at the interface by hand. The potentials have no explicit long-range electrostatics. PET-MAD's energies favour large dipoles more than r²SCAN's do, so it probably exaggerates differences between layers. The slab's free faces can set its gap. The melt's height is fixed by an assumed volume for each oxide, which the added thickness mostly repeats.", "note": "This is one small glass. Its step scatters from glass to glass by 0.6 to 1.2 V, depending on the layer, so only the mean of many is a prediction. A state's shares are as the DFT code divides it among the atoms, and another division would give other shares.", "zero_of_the_shifts": "The blank only adds HfO₂ to HfO₂, which should shift nothing, yet its vacuum step lies 0.26 ± 0.05 V from that of the stack with no layer, for an unknown cause. So the zero of these shifts is unsure by about that much, and those from the blank were mostly more negative than the measured ones.", "threshold_shift_of_all_cells_V": {"mean": -0.287, "standard_error": 0.1, "cells": 124, "mean_from_the_stack_with_no_layer": -0.021}, "r2SCAN": {"vacuum_step_hafnia_less_silica_eV": 0.726, "slab_gap_eV": 3.343, "highest_filled_state_shares": {"O": 0.95, "Si": 0.0, "Hf": 0.05, "P": 0.0, "Ga": 0.0}, "lowest_empty_state_shares": {"O": 0.7, "Si": 0.25, "Hf": 0.01, "P": 0.01, "Ga": 0.03}, "threshold_shift_V": -2.37, "largest_force_left_eV_per_angstrom": 0.725, "dopants": {"Ga": {"effective_coordination_number": 3.59, "oxygen_bond_angstrom": 1.842, "share_of_its_oxygens_on_Si": 0.0, "share_of_its_oxygens_on_Hf": 0.57}, "P": {"effective_coordination_number": 3.89, "oxygen_bond_angstrom": 1.533, "share_of_its_oxygens_on_Si": 0.09, "share_of_its_oxygens_on_Hf": 0.68}}, "Si_O_Si_bridges": 47, "oxygens_on_one_Si": 2, "O_O_bonds": 0}, "structure_from_the_learned_potentials": {"cell_angstrom": [10.5, 10.5, 30.0], "elements": "O Si Si O O Si Si O O Si O O Si O O O O O Si O O O O O O O O O Si O O Si O O O Si Si O O O Si O O O Si O O Si O O Si Si Si O Si O O O O Si O O Si Si Si O Si Si O O O O O O Hf O Hf Hf O O O O Hf Hf O Hf O O O O O O Hf Hf O O Hf Hf O O Hf O O Hf Hf O O O O Hf Hf O O Hf O O Hf O O O O O Hf O O Hf O Hf O Hf O O O O Hf O O O Hf O O O O Hf O O O O P P O O Ga O P O O O O Ga O O O O P P P O O O", "tags": "01110100000101101000111101010101000000001111011110100011100101011101100111221122212122111222121122112212222111121121112212121211122222121122112111111111111111111111111111", "positions_angstrom": [[0.079, 10.281, 7.746], [7.437, 2.967, 11.646], [7.064, 5.674, 10.8], [1.144, 3.583, 9.93], [1.404, 2.57, 7.542], [6.456, 3.32, 9.111], [5.028, 10.358, 7.11], [2.867, 2.865, 5.432], [10.083, 4.404, 7.765], [9.795, 4.608, 6.154], [2.537, 8.238, 8.514], [7.556, 2.596, 10.064], [1.362, 2.436, 5.92], [9.158, 8.86, 11.631], [4.835, 0.537, 11.128], [9.0, 10.304, 5.586], [8.019, 6.882, 10.32], [5.268, 10.115, 8.689], [1.043, 3.939, 8.342], [8.203, 4.44, 5.803], [8.742, 9.055, 9.049], [5.905, 6.367, 11.671], [0.549, 2.752, 12.382], [0.835, 9.089, 10.271], [4.459, 1.349, 6.806], [0.116, 0.247, 12.592], [0.972, 0.906, 5.53], [4.497, 8.512, 10.744], [0.024, 10.211, 6.108], [2.202, 4.731, 12.053], [4.045, 9.175, 6.577], [4.686, 2.135, 11.082], [6.815, 3.069, 7.586], [0.403, 8.743, 5.587], [2.076, 5.134, 7.947], [9.358, 0.05, 8.798], [3.682, 5.298, 8.169], [0.218, 3.483, 5.393], [10.279, 6.094, 5.704], [7.656, 1.917, 5.467], [4.892, 7.56, 11.994], [9.936, 9.494, 15.921], [7.786, 4.563, 11.75], [3.114, 2.433, 11.42], [0.621, 7.326, 6.327], [3.718, 5.455, 9.839], [5.852, 2.754, 12.066], [5.346, 9.797, 10.255], [6.827, 9.359, 10.709], [2.228, 7.192, 6.116], [10.313, 9.922, 11.232], [4.264, 2.882, 6.278], [7.805, 0.562, 6.332], [8.265, 0.832, 7.877], [9.964, 1.7, 12.992], [5.032, 2.682, 9.597], [6.488, 4.914, 9.479], [6.435, 10.212, 6.327], [4.238, 3.925, 7.535], [2.708, 5.979, 11.029], [4.31, 6.599, 7.415], [1.416, 6.632, 10.303], [3.308, 7.849, 7.125], [1.722, 3.263, 11.408], [1.147, 7.854, 9.223], [9.802, 0.636, 10.221], [7.058, 3.302, 6.015], [8.14, 8.482, 10.426], [3.44, 6.848, 12.203], [5.545, 3.432, 5.398], [0.199, 7.421, 7.911], [8.493, 2.043, 12.408], [9.93, 9.206, 18.798], [8.313, 3.348, 15.956], [4.195, 3.757, 23.081], [0.313, 3.76, 24.555], [2.745, 7.575, 18.285], [3.012, 3.92, 19.002], [5.61, 5.512, 22.598], [3.08, 5.507, 22.793], [2.754, 0.256, 24.604], [1.696, 0.194, 20.775], [6.858, 2.006, 24.181], [0.169, 5.535, 20.283], [8.332, 5.507, 22.793], [6.859, 9.006, 24.182], [10.172, 1.465, 19.01], [9.969, 3.711, 20.925], [9.542, 7.47, 20.897], [8.004, 7.256, 24.605], [5.564, 3.76, 24.553], [5.607, 2.01, 22.596], [5.55, 0.722, 16.548], [1.61, 9.005, 24.183], [1.132, 5.763, 14.567], [9.169, 5.931, 18.898], [1.609, 5.506, 24.184], [4.196, 7.257, 23.082], [1.899, 9.589, 18.249], [4.081, 5.228, 14.866], [1.609, 2.006, 24.181], [0.313, 0.26, 24.555], [1.453, 7.267, 19.982], [9.446, 3.757, 23.081], [9.445, 7.259, 23.082], [0.312, 7.262, 24.557], [0.358, 2.011, 22.598], [9.774, 7.202, 15.081], [9.565, 0.102, 21.061], [8.354, 7.815, 19.21], [8.288, 4.738, 17.48], [3.082, 9.006, 22.793], [4.972, 10.456, 18.253], [4.818, 6.059, 16.483], [8.004, 0.256, 24.604], [1.214, 7.06, 16.779], [5.738, 9.216, 20.306], [2.33, 3.676, 20.889], [2.754, 7.254, 24.606], [3.081, 2.009, 22.792], [6.621, 7.462, 20.045], [8.331, 9.008, 22.793], [0.222, 0.174, 17.511], [2.755, 3.756, 24.607], [7.473, 9.738, 19.362], [9.445, 0.258, 23.08], [2.411, 1.929, 19.012], [3.265, 0.179, 19.394], [5.694, 9.523, 15.406], [4.194, 0.258, 23.08], [5.562, 0.261, 24.554], [0.36, 5.512, 22.599], [8.331, 2.008, 22.791], [5.562, 7.26, 24.557], [0.538, 9.055, 20.513], [0.359, 9.01, 22.597], [3.703, 5.719, 18.246], [4.012, 7.796, 16.785], [6.86, 5.506, 24.183], [5.61, 9.01, 22.598], [3.941, 8.502, 19.67], [4.472, 0.221, 20.974], [8.005, 3.756, 24.606], [0.922, 2.232, 20.598], [5.628, 8.473, 13.171], [3.866, 1.389, 15.77], [1.458, 1.389, 16.395], [6.201, 2.287, 17.633], [8.474, 1.873, 15.662], [0.386, 6.252, 15.814], [2.968, 3.418, 16.911], [7.561, 3.76, 19.059], [2.552, 4.694, 14.216], [6.139, 7.012, 15.101], [8.956, 8.367, 15.744], [2.254, 2.91, 14.572], [6.921, 1.646, 20.006], [5.046, 3.328, 19.571], [1.165, 4.674, 18.852], [8.524, 0.749, 19.722], [10.065, 5.167, 16.436], [6.601, 5.523, 17.166], [9.654, 1.726, 14.59], [7.154, 1.259, 15.209], [6.28, 8.4, 14.612], [6.385, 2.773, 19.106], [2.614, 2.293, 15.956], [8.95, 1.127, 16.893], [8.244, 7.915, 16.992], [7.884, 8.697, 14.573]]}, "structure_after_r2SCAN": {"cell_angstrom": [10.5, 10.5, 30.0], "elements": "O Si Si O O Si Si O O Si O O Si O O O O O Si O O O O O O O O O Si O O Si O O O Si Si O O O Si O O O Si O O Si O O Si Si Si O Si O O O O Si O O Si Si Si O Si Si O O O O O O Hf O Hf Hf O O O O Hf Hf O Hf O O O O O O Hf Hf O O Hf Hf O O Hf O O Hf Hf O O O O Hf Hf O O Hf O O Hf O O O O O Hf O O Hf O Hf O Hf O O O O Hf O O O Hf O O O O Hf O O O O P P O O Ga O P O O O O Ga O O O O P P P O O O", "tags": "01110100000101101000111101010101000000001111011110100011100101011101100111221122212122111222121122112212222111121121112212121211122222121122112111111111111111111111111111", "positions_angstrom": [[0.079, 10.281, 7.746], [7.431, 2.894, 11.641], [6.98, 5.632, 10.857], [1.141, 3.582, 9.91], [1.404, 2.57, 7.542], [6.442, 3.29, 9.119], [5.028, 10.358, 7.11], [2.867, 2.865, 5.432], [10.083, 4.404, 7.765], [9.795, 4.608, 6.154], [2.537, 8.238, 8.514], [7.554, 2.565, 10.046], [1.362, 2.436, 5.92], [9.201, 8.839, 11.609], [4.674, 0.44, 11.094], [9.0, 10.304, 5.586], [7.827, 6.943, 10.415], [5.268, 10.115, 8.689], [1.043, 3.939, 8.342], [8.203, 4.44, 5.803], [8.747, 9.042, 9.051], [5.769, 6.194, 11.757], [0.489, 2.741, 12.279], [0.883, 9.078, 10.265], [4.459, 1.349, 6.806], [0.207, 0.228, 12.549], [0.972, 0.906, 5.53], [4.702, 8.338, 10.522], [0.024, 10.211, 6.108], [2.199, 4.732, 11.997], [4.045, 9.175, 6.577], [4.649, 2.053, 11.069], [6.815, 3.069, 7.586], [0.403, 8.743, 5.587], [2.076, 5.134, 7.947], [9.358, 0.05, 8.798], [3.682, 5.298, 8.169], [0.218, 3.483, 5.393], [10.279, 6.094, 5.704], [7.656, 1.917, 5.467], [4.858, 7.506, 11.905], [10.002, 9.396, 15.481], [7.735, 4.504, 11.757], [3.098, 2.427, 11.402], [0.621, 7.326, 6.327], [3.703, 5.462, 9.827], [5.852, 2.611, 12.04], [5.379, 9.776, 10.242], [6.908, 9.567, 10.716], [2.228, 7.192, 6.116], [10.357, 9.901, 11.219], [4.264, 2.882, 6.278], [7.805, 0.562, 6.332], [8.265, 0.832, 7.877], [9.983, 1.651, 12.948], [5.029, 2.613, 9.587], [6.465, 4.884, 9.494], [6.435, 10.212, 6.327], [4.238, 3.925, 7.535], [2.663, 5.982, 10.994], [4.31, 6.599, 7.415], [1.362, 6.592, 10.251], [3.308, 7.849, 7.125], [1.711, 3.258, 11.391], [1.144, 7.847, 9.214], [9.83, 0.616, 10.211], [7.058, 3.302, 6.015], [8.115, 8.527, 10.451], [3.34, 6.961, 12.106], [5.545, 3.432, 5.398], [0.199, 7.421, 7.911], [8.509, 1.97, 12.358], [9.773, 9.156, 18.492], [8.489, 3.07, 16.067], [4.129, 3.691, 22.715], [0.247, 3.694, 24.19], [2.617, 7.181, 18.043], [2.978, 3.828, 18.668], [5.544, 5.446, 22.232], [3.015, 5.441, 22.427], [2.689, 0.19, 24.238], [1.646, 0.091, 20.475], [6.792, 1.94, 23.816], [0.331, 5.418, 20.002], [8.266, 5.442, 22.428], [6.793, 8.94, 23.816], [10.092, 1.367, 18.515], [9.878, 3.645, 20.465], [9.502, 7.404, 20.552], [7.938, 7.19, 24.239], [5.498, 3.694, 24.187], [5.542, 1.944, 22.23], [5.396, 0.957, 16.079], [1.544, 8.939, 23.817], [1.179, 5.928, 14.319], [9.297, 5.852, 18.576], [1.543, 5.44, 23.818], [4.13, 7.192, 22.717], [1.741, 9.359, 18.076], [4.151, 5.006, 14.707], [1.543, 1.94, 23.816], [0.248, 0.194, 24.189], [1.538, 7.272, 19.929], [9.381, 3.691, 22.716], [9.38, 7.193, 22.716], [0.247, 7.196, 24.192], [0.293, 1.945, 22.232], [9.618, 7.126, 14.75], [9.531, 0.222, 20.653], [8.287, 7.659, 18.904], [8.34, 4.64, 17.304], [3.016, 8.94, 22.428], [4.592, 10.727, 17.623], [4.921, 6.02, 16.231], [7.939, 0.19, 24.238], [0.975, 7.138, 16.545], [5.673, 8.963, 20.104], [1.905, 3.784, 20.409], [2.688, 7.188, 24.24], [3.015, 1.943, 22.426], [6.608, 7.236, 19.79], [8.265, 8.942, 22.427], [0.195, -0.051, 17.166], [2.689, 3.69, 24.241], [7.329, 9.561, 19.129], [9.379, 0.192, 22.714], [2.306, 1.857, 18.788], [3.203, 0.03, 19.044], [5.653, 9.6, 15.192], [4.128, 0.192, 22.715], [5.497, 0.196, 24.188], [0.294, 5.446, 22.233], [8.266, 1.942, 22.426], [5.497, 7.194, 24.191], [0.501, 8.982, 20.155], [0.294, 8.944, 22.232], [4.0, 5.539, 17.988], [3.775, 7.576, 16.452], [6.794, 5.44, 23.817], [5.544, 8.944, 22.233], [3.975, 8.408, 19.198], [4.461, 0.098, 20.57], [7.939, 3.69, 24.24], [0.713, 2.005, 20.211], [5.572, 8.568, 12.948], [3.797, 1.564, 15.094], [1.501, 1.154, 16.072], [6.002, 2.536, 17.222], [8.419, 1.679, 15.533], [0.279, 6.278, 15.526], [2.87, 3.243, 16.658], [7.287, 3.894, 18.876], [2.514, 4.73, 14.154], [6.074, 7.082, 14.8], [8.909, 8.362, 15.41], [1.894, 3.011, 14.413], [6.866, 1.538, 19.388], [4.876, 3.161, 19.377], [1.524, 5.26, 18.358], [8.436, 0.575, 19.229], [10.04, 5.083, 16.046], [6.831, 5.651, 16.8], [9.672, 1.593, 14.534], [7.103, 1.416, 14.826], [6.232, 8.491, 14.39], [6.233, 2.785, 18.759], [2.491, 2.221, 15.609], [8.625, 0.645, 16.619], [8.203, 8.004, 16.676], [7.824, 8.767, 14.275]]}, "run_times": ["melt and quench of 2 cells with the learned potential PET-MAD, 64 runs (170 atoms): 2,056 to 5,456 s each on 4 vCPUs (AMD EPYC, Intel Xeon).", "r²SCAN relaxation, 127 runs (170 atoms): 117 to 1,226 s each on 16 vCPUs (AMD EPYC, Intel Xeon).", "HSE06 single point, 4 runs (170 atoms): 515 to 1,251 s each on 16 vCPUs (AMD EPYC, Intel Xeon)."]}